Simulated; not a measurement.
{"formula": "SrBiTeO6", "space_group": "P-31c", "property": "relaxed structure and formation energy", "method": {"name": "r²SCAN", "program": "dft", "known_error": "On oxides and halides in our tests, it missed measured formation enthalpies by 0.07 eV per atom and volumes by 1% on average. Its competing phases and elements may have used any of our builds. Put on one zero, their energies agreed within 0.13 meV per atom in nine of ten, but about one magnetic run in fifty ended in another state."}, "notes": ["A learned potential took the relaxation's first steps, and DFT finished it. No distortion of lower symmetry was looked for, except any that an order of spins or orbitals brings, so the crystal may be unstable against one.", "The values with spin–orbit coupling rest on a further run, with no atom moved and the spins started along c. All the others leave it out. In our tests on four compounds of Pb, formation energies lay 0.12 eV per atom below measured enthalpies on average without the coupling, and 0.03 below with it.", "Without spin–orbit coupling, which lowers free atoms of Tl, Pb, Bi and Po, the cohesive energy is too high.", "Our list of phases has no other structure of this formula, so none was compared.", "Its gap is called direct or indirect in the zone of the magnetic cell, which is twice as large as the crystal's primitive cell and folds its bands.", "r²SCAN can choose the wrong magnetic order, or give one to a crystal that really has none.", "By the formula's charges, its Bi or Te has a partly filled s shell, so in the real crystal those ions may split into two valences, and have no moments. In our tests the lowest forms of BaBiO₃, SrBiO₃ and BiO₂ had two Bi sites and no moments."], "caution": "Some of these results are doubtful; see the notes after them.", "structure": {"cell": {"a": 5.583, "c": 10.432}, "sites": [["Sr", "2b", 0, 0, 0], ["Bi", "2c", "1/3", "2/3", 0.25], ["Te", "2d", "2/3", "1/3", 0.25], ["O", "12i", 0.0405, 0.3911, 0.6432]], "relaxed_in": "r²SCAN", "before_relaxation": {"source": "a calculated one from the Alexandria database", "space_group": "P-31c", "cell": {"a": 5.645, "c": 10.597}, "sites": [["Sr", "2b", 0, 0, 0], ["Bi", "2c", "1/3", "2/3", 0.25], ["Te", "2d", "2/3", "1/3", 0.25], ["O", "12i", 0.0393, 0.3921, 0.6428]]}}, "values": {"formation_energy_eV_per_atom": -1.616, "energy_above_hull_meV_per_atom": 66, "cohesive_energy_eV_per_atom": 4.21, "band_gap_eV": 0.28, "gap_is_direct": false, "least_direct_gap_eV": 0.45, "density_g_per_cm3": 6.13, "volume_Å3_per_atom": 15.65, "magnetic_order": "antiferromagnetic", "kind_of_order_is_decided_in_this_method": true, "net_moment_μB_per_formula_unit": 0.0, "formation_energy_with_spin_orbit_eV_per_atom": -1.553, "band_gap_with_spin_orbit_eV": 0.28, "dimensions_of_bonding": 3, "is_polar": false, "nearest_neighbours_Å": {"Te–O": 1.94, "Bi–O": 2.24, "Sr–O": 2.56}, "neighbours": {"Sr": "6 O at 2.56 Å [SrO₆ octahedron]", "Bi": "6 O at 2.24 Å [BiO₆ octahedron, angles 73 to 97°]", "Te": "6 O at 1.94 Å [TeO₆ octahedron, angles 86 to 93°]", "O": "1 Te at 1.94 Å, 1 Bi at 2.24 Å (Te–O–Bi 101°) and 1 Sr at 2.56 Å"}, "lowest_mixture_of_other_formulas": [{"formula": "SrTeO4", "space_group": "Pbcn", "share_of_atoms": 0.5, "formation_energy_eV_per_atom": -1.962, "structure_is_from": "the Materials Project"}, {"formula": "Bi6Te2O15", "space_group": "Pnma", "share_of_atoms": 0.319, "formation_energy_eV_per_atom": -1.293}, {"formula": "Sr2Bi2O7", "space_group": "Imma", "share_of_atoms": 0.153, "formation_energy_eV_per_atom": -1.875, "structure_is_by_analogy": true}, {"formula": "O2", "space_group": "C2/m", "share_of_atoms": 0.028, "formation_energy_eV_per_atom": -0.028, "structure_is_from": "the Materials Project"}], "energy_above_that_mixture_meV_per_atom": 66}, "notes_on_the_results": {"notes": ["The hull is built from a list of measured and predicted phases of these elements, in the same method. Most of those were relaxed by a learned potential and then loosely by DFT, which in a few left the potential's cell as it was. Unlike the crystal, the competing phases and elements weren't searched for opposed orders of spins that no one atom holds, which could lower some of them.", "The formation energy is relative to fcc Sr (ferromagnetic in r²SCAN, unlike the real metal; the moments lower that metal by about 8 meV per Sr atom), rhombohedral Bi, trigonal Te and O₂ molecules.", "Each spin is spread over several atoms or lies between them. The spin density's absolute value adds up to 0.98 μB per formula unit, and the moments within atomic spheres, without their signs, to 0.76. The state that counts as parallel spins has a net moment of 0.92 μB per formula unit.", "Spin–orbit coupling changes the gap by at most a third, and on average narrows the direct gaps by under a third of the least one, so the bands are taken not to be inverted by it. Its band edges weren't searched for again with spin–orbit coupling, so its gap with that may be too wide.", "In r²SCAN, a gap as narrow as this crystal's is often half the real one, or less."]}, "run_times": {"relaxation_and_ground_state": ["The learned potential PET-MAD, first guess at the structure, which DFT may not use (18 atoms): 13 s on 4 vCPUs (AMD EPYC).", "r²SCAN single point, 13 runs: from 9 s (18 atoms, 75 k-points, light settings) to 4.2 min (36 atoms, 48 k-points, spin-polarised, light settings) on 4 vCPUs, summing to 12 min.", "r²SCAN single point, 8 runs: from 15 s (18 atoms, 405 k-points) to 3.5 min (36 atoms, 192 k-points, spin-polarised) on 16 vCPUs, summing to 13 min.", "r²SCAN relaxation, 2 runs (18 atoms, 196 k-points, 5 steps): 15 s and 19 s (spin-polarised) on 16 vCPUs (AMD EPYC).", "r²SCAN single point with band energies, 2 runs (36 atoms, 192 k-points, spin-polarised): 2.6 min (bands at 93 k-points) and 4.1 min (bands at 25 k-points) on 16 vCPUs (Intel Xeon).", "r²SCAN single point with band energies (36 atoms, 24 k-points, bands at 13 k-points, spin-polarised): 5.2 min on 4 vCPUs (Intel Xeon).", "r²SCAN+SOC single point with band energies (36 atoms, 24 k-points, bands at 13 k-points): 6.2 min on 16 vCPUs (Intel Xeon).", "Together these used 8.4 vCPU-hours."]}}